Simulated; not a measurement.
{"formula": "CsCaInCl6", "space_group": "P312", "property": "refractive index and optical absorption", "method": {"name": "r²SCAN+rVV10 by independent particles, moved to HSE06's gap, without excitons, local fields, phonons or spin–orbit coupling", "program": "dft", "known_error": "In our tests on 54 crystals with direct gaps over 1.2 eV, it missed the refractive index measured below the gap by 3% on average, while Abbe numbers were about a quarter too high, and absorption near the edge was often only half the measured."}, "notes": ["The onsets rest on HSE06's gap, which is too narrow in such halides, and leave out excitons, which lower a real edge and so take back part of that error. In our tests on five, that gap lay from 1.5 eV under the measured edge of absorption to 0.3 above it.", "The remaining notes are on the crystal's structure and ground state.", "The gap of a halide in r²SCAN+rVV10 is typically 25 to 35% too narrow, by our tests."], "values": {"refractive_index_at_long_wavelengths": 1.62, "electronic_permittivity": 2.64, "refractive_index_at_589_nm": 1.65, "refractive_index_at_589_nm_by_polarisation": {"across c": 1.65, "along c": 1.64}, "birefringence_at_long_wavelengths": 0.005, "birefringence_at_589_nm": 0.006, "abbe_number": 40, "onset_of_direct_absorption_at_1_per_μm_eV": 5.51, "onset_above_band_gap_eV": 0.15, "onset_of_direct_absorption_at_10_per_μm_eV": 5.7, "direct_absorption_at_589_nm_per_μm": 0, "efficiency_of_an_ideal_solar_cell_0.5_μm_thick_by_direct_absorption_percent": 0.0}, "structure": {"cell": {"a": 6.852, "c": 7.585}, "sites": [["Cs", "1a", 0, 0, 0], ["Ca", "1d", "1/3", "2/3", 0.5], ["In", "1f", "2/3", "1/3", 0.5], ["Cl", "6l", 0.3805, 0.0214, 0.6954]], "relaxed_in": "r²SCAN+rVV10", "starting_structure": "a calculated one from the Alexandria database"}, "ground_state": {"method": "r²SCAN+rVV10", "program": "dft", "energy_above_hull_meV_per_atom": 41, "magnetic_order": "none"}, "notes_on_the_results": {"notes": ["Every transition is moved up by 0.84 eV, which makes the least direct gap 5.38 eV, as in HSE06. That is also its band gap, to within 0.02 eV.", "The transition across r²SCAN+rVV10's least direct gap, at Γ, is weak: its Kane energy 2|p|²/m is 0.50 eV, as a mean over polarisations (0.75 across c and 0.00 along c). That is summed over the 2 transitions within about 0.03 eV of the lowest. The first transition at that point whose mean Kane energy is 1 eV or more lies 0.16 eV higher.", "Some polarisation reaches 1 per μm at 5.48 eV, and at 5.57 eV all of them do, a spread of 0.09 eV. By axis, it is first reached at 5.48 eV across c and 5.57 eV along c.", "Up to 12 eV, the mean ε₂, smoothed by 0.1 eV, has peaks of 1.2 at 5.9 eV, 4.4 at 7.8 eV, 3.1 at 8.5 eV and 4.3 at 9.8 eV."]}, "run_times": {"this_property": ["HSE06 single point with band energies (9 atoms, 3×3×3 k-mesh, bands at 4 k-points): 43 s on 16 vCPUs (Intel Xeon).", "r²SCAN+rVV10 single point with independent-particle optics (9 atoms, 4×4×4 k-mesh, 96 bands, k·p interpolation between the k-points): 59 s on 4 vCPUs (Intel Xeon).", "r²SCAN+rVV10 single point with independent-particle optics (9 atoms, 4×4×4 k-mesh, 1 k-point for the optics, 34 empty bands): 41 s on 4 vCPUs (Intel Xeon).", "Together these used 18 vCPU-minutes."]}}